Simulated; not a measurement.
{"formula": "KLiPuBr5", "space_group": "C2/c", "property": "refractive index and optical absorption", "method": {"name": "r²SCAN+rVV10 by independent particles, moved to HSE06's gap, without excitons, local fields, phonons or spin–orbit coupling", "program": "dft", "known_error": "We have no test on magnets, and in our tests on 54 other crystals with direct gaps over 1.2 eV, it missed the refractive index measured below the gap by 3% on average."}, "notes": ["Spin–orbit coupling, which is left out, splits a partly filled f shell, and may change the gap and this spectrum markedly.", "The onsets share the error of HSE06's gap. We have no test on such magnets, and in our tests on four magnetic dioxides of actinides HSE06 missed the measured gap by 0.3 eV on average.", "Coordinates of k are in the reciprocal axes of the conventional cell.", "The remaining notes are on the crystal's structure and ground state.", "A partly filled 5f shell has several states in r²SCAN, and a calculation can end in one that is up to 0.1 eV per atom above the lowest, with another gap and another ranking of the magnetic orders.", "r²SCAN puts the filled 5f levels of plutonium too high and the empty ones too low, so the real gap may be much wider than r²SCAN's, as it was by 1.5 to 2 eV in our tests of three dioxides.", "With spin–orbit coupling a gap in r²SCAN+rVV10 is usually too narrow, so it needn't be nearer the real one than the gap without.", "r²SCAN+rVV10 can choose the wrong magnetic order, or give one to a crystal that really has none."], "caution": "Some of these results are doubtful; see the notes after them.", "values": {"refractive_index_at_long_wavelengths": 1.7, "electronic_permittivity": 2.88, "refractive_index_at_589_nm": 1.72, "refractive_index_at_589_nm_by_polarisation": {"nearly perpendicular to the ab plane": 1.71, "at 6° from a": 1.73, "along b": 1.73}, "birefringence_at_long_wavelengths": 0.015, "birefringence_at_589_nm": 0.013, "abbe_number": 36, "onset_of_direct_absorption_at_1_per_μm_eV": 3.63, "onset_above_band_gap_eV": 0.31, "onset_of_direct_absorption_at_10_per_μm_eV": 5.76, "direct_absorption_at_589_nm_per_μm": 0, "efficiency_of_an_ideal_solar_cell_0.5_μm_thick_by_direct_absorption_percent": 1.0}, "structure": {"cell": {"a": 9.038, "b": 12.521, "c": 10.267, "beta": 111.47}, "sites": [["K", "4e", 0, 0.3668, 0.25], ["Li", "4e", 0, 0.6879, 0.25], ["Pu", "4a", 0, 0, 0], ["Br", "4e", 0, 0.1045, 0.25], ["Br", "8f", 0.1308, 0.1996, 0.624], ["Br", "8f", 0.1817, 0.4289, 0.9489]], "relaxed_in": "r²SCAN+rVV10", "starting_structure": "a calculated one from the Alexandria database"}, "ground_state": {"method": "r²SCAN+rVV10", "program": "dft", "energy_above_hull_meV_per_atom": 59, "magnetic_order": "ferromagnetic", "kind_of_order_is_decided_in_this_method": false}, "notes_on_the_results": {"notes": ["Every transition is moved up by 2.32 eV, which makes the least direct gap 3.35 eV, as in HSE06. The band gap in HSE06 is 3.32 eV, and without phonons nothing is absorbed between the two.", "The transition across r²SCAN+rVV10's least direct gap, at the zone-boundary point k = (0, 1, 0), is forbidden or nearly so: its Kane energy 2|p|²/m is under 0.01 eV. No transition at that point up to 3.0 eV higher has a mean Kane energy of 1 eV.", "Some polarisation reaches 1 per μm at 3.36 eV, and at 3.67 eV all of them do, a spread of 0.30 eV. The first polarisation lies at 5° from c and the last nearly perpendicular to the bc plane, 88° apart. In between, the strongest absorption falls back to 0.28 per μm, at 3.56 eV.", "Up to 10 eV, the mean ε₂, smoothed by 0.1 eV, has peaks of 0.17 at 3.7 eV, 0.20 at 4.2 eV, 1.3 at 6.3 eV and 3.3 at 9.0 eV.", "The shift exceeds the gap that it corrects, so the strength of the absorption near the edge is uncertain. Where that absorption is strong, the index is uncertain too, even at long wavelengths. In a magnet one shift for all transitions is crude, and those within an ion's own shell, which colour many such crystals, are missing. With Pu, spin–orbit coupling could lower the edge by anything from almost nothing to about 1.2 eV, and no value from this spectrum is corrected for that. If p, d or f levels of Pu form a band edge, spin–orbit coupling mixes them, which can brighten a weak or forbidden transition, though not one that parity forbids, and can shrink the spread between polarisations. r²SCAN+rVV10 misplaces the f levels of Pu, so the transitions from or to them are unreliable.", "The remaining notes are on the crystal's structure and ground state.", "The ground state's moments on plutonium are the spins alone, without the orbital moments that spin–orbit coupling brings. The real moments on plutonium, and their order, may be quite different, or they may vanish.", "The magnetic order is undecided, since the lowest states are too close to rank with confidence."]}, "run_times": {"this_property": ["HSE06 single point with band energies (16 atoms, 18 k-points, bands at 4 k-points, spin-polarised): 14 min on 16 vCPUs (Intel Xeon).", "HSE06 single point with band energies (16 atoms, 18 k-points, bands at 4 k-points, spin-polarised): 7.4 min on 32 vCPUs (Intel Xeon).", "PBEsol+U single point, 2 runs (16 atoms, 9 k-points, spin-polarised): 30 s to 4.2 min each on 4 vCPUs (Intel Xeon).", "PBEsol+U search for the lowest filling of the orbitals (16 atoms, 9 k-points, spin-polarised, light settings): 3.8 min on 4 vCPUs (Intel Xeon).", "r²SCAN+rVV10 single point with independent-particle optics, 2 runs (16 atoms, 96 k-points, spin-polarised): 5.3 min (1 k-point for the optics, 51 empty bands) and 19 min (117 empty bands, k·p interpolation between the k-points) on 16 vCPUs (Intel Xeon).", "Together these used 15 vCPU-hours."]}}